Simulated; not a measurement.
{"formula": "VRh2Zn", "space_group": "P4/mmm", "property": "magnetic ground state among collinear orders", "method": {"name": "r²SCAN", "program": "dft", "known_error": "On metals of V to Ni other than oxides and halides in our tests, it told rightly whether a magnet has a net moment or is an antiferromagnet in 82 of 96, made strong magnets' net moments 14% too large on average, and gave moments to 13 of 22 that have no magnetic order. Its competing phases and elements may have used any of our builds. Put on one zero, their energies agreed within 0.13 meV per atom in nine of ten, but about one magnetic run in fifty ended in another state."}, "notes": ["The moments are spins alone, and a site's is that within a sphere whose radius is about 0.4 of its atom's shortest bond.", "The polarisation is averaged over about 0.1 eV.", "Moments that are too large can reverse the polarisation's sign, as they do in iron.", "In our tests r²SCAN made most magnetic metals' net moments too large, a few by over half. A weak moment can be several times too large, and even a large one may not be real."], "caution": "Some of these results are doubtful; see the notes after them.", "values": {"magnetic_order": "ferromagnetic", "kind_of_order_is_decided_in_this_method": false, "net_moment_μB_per_formula_unit": 1.04, "magnetisation_T": 0.22, "site_moments_μB": {"V": 1.1, "Rh": -0.06}, "spin_polarisation_at_fermi_level_percent": 85, "list_of_orders": [{"order": "parallel spins", "energy_meV_per_magnetic_atom": 0}, {"order": "spins opposed in all of the V–V pairs at 3.17 Å and all at 4.12 Å", "energy_meV_per_magnetic_atom": 0.1}, {"order": "spins opposed in none of the V–V pairs at 3.17 Å and 1/4 at 4.12 Å", "energy_meV_per_magnetic_atom": 25}, {"order": "spins opposed in half of the V–V pairs at 3.17 Å and half at 4.12 Å", "energy_meV_per_magnetic_atom": 36}]}, "structure": {"cell": {"a": 4.121, "c": 3.175}, "sites": [["V", "1a", 0, 0, 0], ["Rh", "2e", 0, 0.5, 0.5], ["Zn", "1c", 0.5, 0.5, 0]], "relaxed_in": "r²SCAN", "starting_structure": "a calculated one from the Open Quantum Materials Database"}, "ground_state": {"method": "r²SCAN", "program": "dft", "energy_above_hull_meV_per_atom": 60}, "notes_on_the_results": {"notes": ["By their coarse meshes of k-points, the list's energies can be several meV off.", "Another structure of this formula, one from Alexandria in space group P4/mmm too but with its atoms arranged differently, lies 40 meV per atom below the crystal.", "The magnetic order is undecided, since the lowest states are too close to rank with confidence. One of them has opposed spins and no net moment, and the values are for another.", "This is the lowest state found from 11 collinear starts. The list's distances and energies, per V, are from rougher runs with fewer k-points, on the structure relaxed from parallel spins. With the full k-points, and relaxed only where that promised a gain, the best other state lies 3.5 meV per V higher. The list leaves out further states, from +44 up."]}}